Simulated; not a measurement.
{"formula": "K3Ce2EuO6", "space_group": "C2/m", "property": "orbital make-up of the electronic states", "method": {"name": "r²SCAN+U (U = 1 eV on Ce), with Löwdin's projections of the states", "program": "dft", "known_error": "We haven't tested it with a U on an f shell, and without a U another choice of orbitals often changes a share by 10 to 60% of itself, and typically moves a centre by 0.1 eV, or by 0.3 for an early metal's d and 0.7 for a metal's p."}, "notes": ["The DFT code projects the states on free atoms' orbitals, made orthogonal by Löwdin's method, and our own script averages over energy, so counts and shares are approximate.", "A shell's centre is the mean energy of the middle 80% of its filled states, over all its element's atoms, and its marks are the means around their 10% and 90% points. Its count includes its share of the bonds, so a formally empty shell has one too.", "What a shell has below the lowest energy that is counted, as in the 2s bands of N, O and F, is left out, so its count can be short.", "Energies are from the Fermi level, and states are counted down to −12 eV, or −17 for K 3p. A shell may have gaps between its marks, so its centre is a mean and needn't be a level. Weight in a distant band can pull a mark far out, and the centre too.", "The U lowers the filled states of the shell that it acts on and raises the empty ones, so these figures depend on its size.", "Densities of states are of both spins, and are converged to about 5%, except beside narrow peaks and in dips. Those at the Fermi level are averaged over about 0.1 eV, so beside a steep edge they take in its tail.", "The empty d shell of K isn't projected on, though those of Ca, Sr and Ba are. So the other atoms' figures take in part of that weight, and can read up to about a fifth higher than they would beside one of those three.", "The rest of the states lies in shells that aren't named, such as most elements' outer s, or in no orbital, as between the atoms. Most metals' empty p shells aren't projected on, so their neighbours' counts and shares take in part of that weight.", "The d shells of Ce and Eu are wide enough to take in part of the neighbours' states, so their weight in the filled states and at the Fermi level can be too high.", "These states are calculated without spin–orbit coupling, which would split Ce 4f and Eu 4f.", "The remaining notes are on the crystal's structure and ground state.", "r²SCAN puts Eu's filled 4f levels too high, which narrows the gap of a compound of divalent Eu or closes it, and its volume can be 5% too small. It also binds trivalent Eu too weakly, by about 0.6 eV for each Eu atom beyond its usual error, in our test against measurement.", "r²SCAN+U can choose the wrong magnetic order, or give one to a crystal that really has none."], "caution": "The crystal's structure or ground state is in some doubt; see the notes after the results.", "values": {"filled_shells": {"K 3p": {"electrons_per_atom": 5.9, "centre_eV": -14.94, "lower_mark_eV": -15.2, "upper_mark_eV": -14.8}, "Ce 5d": {"electrons_per_atom": 1.3, "centre_eV": -4.19, "lower_mark_eV": -4.7, "upper_mark_eV": -3.3}, "Ce 4f": {"electrons_per_atom": 1.1, "centre_eV": -0.93, "lower_mark_eV": -3.4, "upper_mark_eV": 0.0}, "Eu 5d": {"electrons_per_atom": 1.0, "centre_eV": -3.93, "lower_mark_eV": -4.6, "upper_mark_eV": -3.1}, "Eu 4f": {"electrons_per_atom": 6.5, "centre_eV": -0.74, "lower_mark_eV": -1.3, "upper_mark_eV": -0.4}, "O 2p": {"electrons_per_atom": 4.9, "centre_eV": -3.64, "lower_mark_eV": -4.5, "upper_mark_eV": -2.9}}, "states_at_the_fermi_level_per_eV_per_atom": 1.01, "mean_states_per_eV_per_atom_in_ranges_from_the_fermi_level": {"−1.5 to 0 eV": 0.44, "−0.3 to 0 eV": 0.54, "0 to 0.3 eV": 0.29, "0 to 1.5 eV": 0.069}, "shares_at_the_fermi_level_percent": {"Ce 4f": 54, "Eu 4f": 43, "O 2p": 2, "the rest": 1}, "states_at_the_fermi_level_per_eV_per_atom_of_its_element": {"Ce 5d": 0.007, "Ce 4f": 3.28, "Eu 5d": 0.013, "Eu 4f": 5.18, "O 2p": 0.051}}, "structure": {"cell": {"a": 6.269, "b": 10.858, "c": 6.547, "beta": 108.62}, "sites": [["K", "2a", 0, 0, 0], ["K", "4g", 0, 0.335, 0], ["Ce", "4h", 0, 0.1668, 0.5], ["Eu", "2d", 0, 0.5, 0.5], ["O", "4i", 0.223, 0, 0.6913], ["O", "8j", 0.2342, 0.3296, 0.6912]], "relaxed_in": "r²SCAN+U (U = 1 eV on Ce)", "starting_structure": "a guess, made by putting other elements into another crystal's structure, and relaxing or resizing it with learned potentials"}, "ground_state": {"method": "r²SCAN+U", "program": "dft", "energy_above_hull_meV_per_atom": 0, "magnetic_order": "ferromagnetic", "kind_of_order_is_decided_in_this_method": false}, "notes_on_the_results": {"notes": ["Within 1.5 eV of the Fermi level the density of states, per eV and atom and averaged over about 0.1 eV, is highest (1.11) at −0.55 eV. It stays above half of that from −0.72 to −0.48 eV. Unaveraged, it is under 0.002, as in a gap or a very light band, from about +0.08 to +1.43 eV.", "The remaining notes are on the crystal's structure and ground state.", "Its Eu has a moment of about 6 μB, which marks it as trivalent, or nearly so. The real trivalent ion has no moment in its ground state, since its orbital moment, which is left out here, cancels its spin. r²SCAN+U also puts its one empty majority-spin 4f level at or just above the Fermi level, which closes any real gap or makes it far too narrow.", "The magnetic order is undecided, since the lowest states are too close to rank with confidence.", "The electrons with a U may settle in several states, and this is the lowest that a search found in this cell.", "The ground state's Fermi level lies less than 0.1 eV below a gap of about 1.4 eV, with 1 hole between them for every 12 atoms.", "The crystal comes out as a metal with its U, which suits insulators: a U favours moments, and an order of charges or orbitals that would open a gap can be missed."]}, "run_times": {"this_property": ["r²SCAN+U single point with density of states (12 atoms, 294 k-points, 1,859-point k-mesh for the density of states, spin-polarised): 96 s on 16 vCPUs (AMD EPYC)."]}}